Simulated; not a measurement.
{"formula": "CrRu4Ga3", "space_group": "I4/mmm", "property": "optical response and colour of a metal", "method": {"name": "r²SCAN", "program": "dft", "known_error": "In our tests on 21 metals, its reflectance near 633 nm missed the measured one by 4 percentage points in the median, but by 19 to 28 in copper, TiN and AuAl₂, and in an earlier test by 38 in VN."}, "notes": ["The spectrum is that of independent particles, without local fields or spin–orbit coupling. The free electrons' damping isn't calculated, but taken as 0.1 eV. The transitions between bands are smeared by 0.1 eV, and their lifetimes, which would smooth peaks and dips, are left out.", "A reflectance is a flat surface's at normal incidence, and the colour is that of its mirror reflection in daylight. They and ε are means over polarisations. The film is free-standing and has that mean ε, and the sunlight is AM1.5G. The sphere is far smaller than the wavelength, and a value for a range is a mean over photon energy.", "These are the figures of the magnetic order that is given, and can change much with that order. The plasma energy and colour can be far off if the moments are false.", "The lowest plasmon is taken as the first energy at which ε₁ rises through zero with an ε₂ under 2, or under 5 if that zero is sharp. The strongest peak of energy loss can lie far higher. Over 8 eV ε₁ often grazes zero, so the plasmon can be many eV wide, and another zero could have counted. Its energy hasn't been tested against measurement.", "The remaining notes are on the crystal's structure and ground state.", "r²SCAN puts the magnetic metals Cr, Fe and Co too low in energy beside many of their compounds, so one that has been made can seem unstable, most of all where that element is among its competing phases.", "r²SCAN can give a metal moments that are too large, or that the real one lacks, and can choose the wrong order."], "structure": {"cell": {"a": 4.243, "c": 11.956}, "sites": [["Cr", "2a", 0, 0, 0], ["Ru", "8g", 0, 0.5, 0.1268], ["Ga", "2b", 0, 0, 0.5], ["Ga", "4e", 0, 0, 0.249]], "relaxed_in": "r²SCAN", "starting_structure": "a calculated one from the Alexandria database"}, "values": {"unscreened_plasma_energy_of_free_electrons_eV": 4.86, "least_unscreened_plasma_energy_over_polarisations_eV": 4.19, "polarisation_of_plasmon_and_onset": "across c", "lowest_plasmon_eV": 19.88, "interband_onset_eV": null, "reflectance_percent": {"450 nm": 51, "550 nm": 50, "633 nm": 51, "650 nm": 51}, "permittivity_at_633_nm": {"ε1": 4.1, "ε2": 21}, "interband_ε2": {"0.5 eV": 52, "0.75 eV": 33, "1 eV": 23, "1.25 eV": 20, "1.5 eV": 22, "2 eV": 20, "3 eV": 17, "5 eV": 7.9}, "colour_CIELAB": {"L*": 76, "a*": 1, "b*": 0, "C*": 1}, "sunlight_absorbed_by_an_opaque_piece_percent": 43, "daylight_through_a_10_nm_film_percent": 23, "width_of_hyperbolic_range_eV": 0.0, "absorption_of_a_small_sphere_in_water_um2_per_um3": {"400 to 700 nm": 12, "700 to 1350 nm": 6.1}, "mean_interband_ε2_from_800_to_2500_nm": 28}, "ground_state": {"method": "r²SCAN", "program": "dft", "energy_above_hull_meV_per_atom": 2, "magnetic_order": "ferromagnetic"}, "notes_on_the_results": {"notes": ["The free electrons' plasma energy is 4.86 eV (5.2 across c and 4.2 along c). The plasmon is given for light polarised across c, where the crystal conducts best. That polarisation's ε₁ first rises through zero at 1.26 eV, but with an ε₂ of 18 that is too damped to count as a plasmon. The lowest zero that is sharp, or has little loss, is the plasmon at 19.88 eV.", "For light polarised across c, the ε₂ of the transitions between bands is already over 1 at 0.3 eV, the lowest energy that is looked at, so no onset is given. A clear window, in which it stays under 1 just above the plasmon, is looked for only where the plasmon lies under 5 eV.", "At 633 nm, depending on the polarisation, it reflects 50% across c and 53% along c, a contrast of 3 points.", "The absorption of a small sphere of it in water has no strong, clear peak between 0.5 and 5 eV, but rises to 67 μm² per μm³ by 5 eV. The sphere's plasmon needs ε₁ near −3.5 and a small ε₂.", "From 6.03 eV to 6.29 eV, ε₁ is negative for one polarisation and positive for another, and that is the widest of several such stretches. But to count as hyperbolic it has to be larger in size than ε₂ in both, and no such range is 0.05 eV wide. Within that stretch it comes nearest at 6.16 eV, where ε is −0.56 + 5.7i across c and 0.47 + 5.1i along c."]}, "run_times": {"this_property": ["r²SCAN single point with independent-particle optics (8 atoms, 1,024 k-points, 121 bands, k·p interpolation between the k-points, spin-polarised): 2.5 min on 4 vCPUs (AMD EPYC)."]}}